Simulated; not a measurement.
{"formula": "Na16Ba6N", "space_group": "Im-3m", "property": "relaxed structure and formation energy", "method": {"name": "r²SCAN", "program": "dft", "known_error": "On alloys and other crystals with few anions or none in our tests, it missed measured formation enthalpies by 0.05 eV per atom and volumes by 1.5% on average. Its competing phases and elements may have used any of our builds. Put on one zero, their energies agreed within 0.13 meV per atom in nine of ten, but about one magnetic run in fifty ended in another state."}, "notes": ["A learned potential took the relaxation's first steps, and DFT finished it. No distortion of lower symmetry was looked for, except any that an order of spins or orbitals brings, so the crystal may be unstable against one.", "The hull is built from a list of measured and predicted phases of these elements, in the same method. Most of those were relaxed by a learned potential and then loosely by DFT, which in a few left the potential's cell as it was.", "The states at the Fermi level are averaged over about 0.1 eV.", "A label such as Na1 counts that element's sites, in the structure's order.", "The formation energy is relative to bcc Na, bcc Ba and N₂ molecules.", "Our list of phases has no other structure of this formula, so none was compared."], "caution": "Some of these results are doubtful; see the notes after them.", "structure": {"cell": {"a": 12.445}, "sites": [["Na", "8c", 0.25, 0.25, 0.25], ["Na", "24h", 0, 0.3472, 0.3472], ["Ba", "12e", 0.2262, 0, 0], ["N", "2a", 0, 0, 0]], "relaxed_in": "r²SCAN", "before_relaxation": {"source": "a calculated one from the Materials Project", "space_group": "Im-3m", "cell": {"a": 12.409}, "sites": [["Na", "8c", 0.25, 0.25, 0.25], ["Na", "24h", 0, 0.3476, 0.3476], ["Ba", "12e", 0.2291, 0, 0], ["N", "2a", 0, 0, 0]]}}, "values": {"formation_energy_eV_per_atom": -0.082, "energy_above_hull_meV_per_atom": 12, "cohesive_energy_eV_per_atom": 1.57, "band_gap_eV": 0.0, "states_at_fermi_level_per_eV_per_atom": 0.74, "unenhanced_sommerfeld_coefficient_mJ_per_K2_per_mol_of_atoms": 1.74, "density_g_per_cm3": 2.08, "volume_Å3_per_atom": 41.91, "magnetic_order": "ferromagnetic", "kind_of_order_is_decided_in_this_method": true, "net_moment_μB_per_formula_unit": 3.14, "dimensions_of_bonding": 3, "is_polar": false, "nearest_neighbours_Å": {"Ba–N": 2.82, "Na–Na": 3.55}, "neighbours": {"Na1": "6 Na at 3.55 Å and 6 Ba at 4.41 Å [icosahedron]", "Na2": "8 Na (2 at 3.55, 4 at 3.62 and 2 at 3.80 Å) and 4 Ba (2 at 4.34 and 2 at 4.58 Å) [distorted icosahedron]", "Ba": "1 N at 2.82 Å, 4 Ba at 3.98 Å and 12 Na (4 at 4.34, 4 at 4.41 and 4 at 4.58 Å)", "N": "6 Ba at 2.82 Å [NBa₆ octahedron]"}, "lowest_mixture_of_other_formulas": [{"formula": "Na2Ba", "space_group": "P6_3/mmc", "share_of_atoms": 0.391, "formation_energy_eV_per_atom": -0.022, "structure_is_from": "the Materials Project"}, {"formula": "Na", "share_of_atoms": 0.391}, {"formula": "NaBa3N", "space_group": "P6_3/mmc", "share_of_atoms": 0.217, "formation_energy_eV_per_atom": -0.394, "structure_is_from": "the Materials Project"}], "energy_above_that_mixture_meV_per_atom": 12}, "notes_on_the_results": {"notes": ["The relaxed crystal is itself among the listed phases, one from the Materials Project, and the Materials Project or the COD lists a sample in its space group.", "DFT often gives a metal weak moments that the real one lacks, so this one's may not be real."]}, "run_times": {"relaxation_and_ground_state": ["r²SCAN single point, 4 runs (23 atoms): from 17 s (32 k-points, light settings) to 61 s (32 k-points, spin-polarised, light settings) on 4 vCPUs (AMD EPYC), summing to 2.8 min.", "r²SCAN single point, 5 runs (spin-polarised, light settings): from 20 s (23 atoms, 32 k-points) to 1.9 min (46 atoms, 16 k-points) on 16 vCPUs (AMD EPYC), summing to 4.2 min.", "r²SCAN relaxation, 3 runs (23 atoms): from 17 s (5×5×5 k-mesh, 4 steps) to 74 s (4×4×4 k-mesh, spin-polarised, 5 steps) on 16 vCPUs (AMD EPYC), summing to 2.2 min.", "r²SCAN single point with band energies (23 atoms, 5×5×5 k-mesh, bands at 19 k-points, spin-polarised): 42 s on 16 vCPUs (AMD EPYC).", "Together these used 2.1 vCPU-hours."]}}